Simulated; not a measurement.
{"formula": "Sr2OsN4", "space_group": "P2_1/m", "property": "Mössbauer parameters", "of": {"nucleus": "189Os"}, "method": {"name": "r²SCAN", "program": "dft", "known_error": "These runs use's own PAW data, which differ from the ground state's."}, "notes": ["The parameters are for atoms at rest. Velocities are for the γ ray of 36.2 keV. The coupling is eQVzz, for the ground level's tabulated quadrupole moment Q of +860 mb (Stone, IAEA, INDC(NDS)-0833, 2021).", "The isomer shift is against a source of ¹⁸⁹Ir, from the density at the nucleus by a straight line that is fitted to the measured shifts of 5 sites. So few sites, none of them in an alloy, make the known error itself unsure, and three of them are complex ions, which we calculated in salts of our own choice. We haven't compared this nucleus's calculated couplings with measured ones.", "Spin–orbit coupling is left out, which can move the gradients at and beside Os. In our tests it moved some heavy elements' by next to nothing, and Bi's in Bi₂Se₃ by over half.", "Where the asymmetry is near 1, the signs and Vzz's axis say little.", "The line was fitted to shifts from −3.64 to +1.64 mm/s, so one outside that range may be further off.", "The remaining notes are on the crystal's structure and ground state.", "The gap in r²SCAN is typically 20 to 30% too narrow, by our tests."], "structure": {"cell": {"a": 5.971, "b": 5.899, "c": 7.244, "beta": 108.7}, "sites": [["Sr", "2e", 0.2013, 0.25, 0.0312], ["Sr", "2e", 0.2917, 0.25, 0.5673], ["Os", "2e", 0.7636, 0.25, 0.2058], ["N", "2e", 0.562, 0.25, 0.3423], ["N", "2e", 0.6033, 0.25, 0.9525], ["N", "4f", 0.0453, 0.51, 0.7367]], "relaxed_in": "r²SCAN", "starting_structure": "a calculated one from the Alexandria database"}, "values": {"sites": {"Os": {"isomer_shift_mm_per_s": -3.75, "quadrupole_coupling_mm_per_s": 4.81, "Vzz_1e21_V_per_m2": 6.75, "asymmetry": 0.88, "Vzz_axis": "along b"}}}, "ground_state": {"method": "r²SCAN", "program": "dft", "energy_above_hull_meV_per_atom": 0, "magnetic_order": "none"}, "notes_on_the_results": {"notes": ["By Löwdin's projections in the DFT code, Os's d orbitals hold 5.91 electrons, and dxy + dx²−y² − (dxz + dyz)/2 − dz² is 0.00, with z along the axis of Vzz. These counts move charge from anions to cations, so they compare only between sites with like neighbours, and to about 0.03 electron. A positive imbalance makes Vzz more positive, but uneven p orbitals, which aren't counted, often outweigh it."]}, "run_times": {"this_property": ["r²SCAN single point with electric field gradients (14 atoms, 160 k-points): 67 s on 4 vCPUs (Intel Xeon).", "r²SCAN single point (14 atoms, 160 k-points): 36 s on 4 vCPUs (Intel Xeon).", "Together these used 6.9 vCPU-minutes."]}}